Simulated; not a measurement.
{"formula": "La3IrPt2Sn3", "space_group": "P-62m", "property": "Mössbauer parameters", "of": {"nucleus": "193Ir"}, "method": {"name": "r²SCAN", "program": "dft", "known_error": "These runs use's own PAW data, which differ from the ground state's."}, "notes": ["Spin–orbit coupling is left out, which can move the gradients at and beside Ir, Pt and Sn. In our tests it moved some heavy elements' by next to nothing, and Bi's in Bi₂Se₃ by over half."], "values": {"sites": {"Ir": {"isomer_shift_mm_per_s": -0.1, "quadrupole_splitting_mm_per_s": 0.58, "Vzz_1e21_V_per_m2": 3.77, "asymmetry": 0, "Vzz_axis": "along c"}}}, "structure": {"cell": {"a": 7.663, "c": 4.184}, "sites": [["La", "3f", 0.4133, 0, 0], ["Ir", "1a", 0, 0, 0], ["Pt", "2d", "1/3", "2/3", 0.5], ["Sn", "3g", 0.7563, 0, 0.5]], "relaxed_in": "r²SCAN", "starting_structure": "a calculated one from the Open Quantum Materials Database"}, "ground_state": {"method": "r²SCAN", "program": "dft", "energy_above_hull_meV_per_atom": 0, "magnetic_order": "none"}, "notes_on_the_results": {"notes": ["The parameters are for atoms at rest. Velocities are for the γ ray of 73 keV. The splitting has the sign of eQVzz, for the ground level's tabulated quadrupole moment Q of +751 mb (Stone, IAEA, INDC(NDS)-0833, 2021).", "By Löwdin's projections in the DFT code, Ir's d orbitals hold 8.10 electrons, and dxy + dx²−y² − (dxz + dyz)/2 − dz² is +0.15, with z along the axis of Vzz. These counts move charge from anions to cations, so they compare only between sites with like neighbours, and to about 0.03 electron. A positive imbalance makes Vzz more positive, but uneven p orbitals, which aren't counted, often outweigh it.", "The isomer shift is against Ir metal, from the density at the nucleus by a straight line that is fitted to the measured shifts of 7 sites. So few sites make the known error itself unsure, and five of them are complex ions, which we calculated in salts of our own choice."]}, "run_times": {"this_property": ["r²SCAN single point with electric field gradients (9 atoms, 2,420 k-points): 2.1 min on 4 vCPUs (Intel Xeon).", "r²SCAN single point with electric field gradients on a coarser k-mesh as a check (9 atoms, 1,215 k-points): 1.9 min on 4 vCPUs (Intel Xeon).", "r²SCAN single point (9 atoms, 588 k-points): 45 s on 4 vCPUs (AMD EPYC).", "Together these used 19 vCPU-minutes."]}}